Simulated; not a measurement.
{"formula": "Nb2V4Zn3N3", "space_group": "C2/c", "property": "electric field gradients and quadrupole couplings", "method": {"name": "r²SCAN", "program": "dft", "known_error": "In our tests on 74 crystals, 83 quadrupole couplings of various elements lay typically 10% from the measured ones, and within 25% four times in five, though small ones can be far off."}, "notes": ["The gradients are for atoms at rest. Vzz is the tensor's principal value of largest size. A coupling is the size of eQVzz/h, for the isotope's tabulated quadrupole moment Q (Stone, IAEA, INDC(NDS)-0833, 2021). A site's number counts its element's sites in the structure's order."], "values": {"sites": {"Nb": {"Vzz_1e21_V_per_m2": 2.0, "asymmetry": 0.22, "Vzz_axis": "at 58° to its shortest bond (to N)", "isotope": "93Nb", "quadrupole_coupling_size_MHz": 15.5, "highest_NQR_line_MHz": 2.57}, "V1": {"Vzz_1e21_V_per_m2": -0.91, "asymmetry": 0.69, "isotope": "51V", "quadrupole_coupling_size_MHz": 1.14, "highest_NQR_line_MHz": 0.232}, "V2": {"Vzz_1e21_V_per_m2": -0.96, "asymmetry": 0.62, "isotope": "51V", "quadrupole_coupling_size_MHz": 1.21, "highest_NQR_line_MHz": 0.249}, "Zn1": {"Vzz_1e21_V_per_m2": -4.89, "asymmetry": 0.02, "isotope": "67Zn", "quadrupole_coupling_size_MHz": 14.4, "highest_NQR_line_MHz": 4.33}, "Zn2": {"Vzz_1e21_V_per_m2": -4.88, "asymmetry": 0.01, "isotope": "67Zn", "quadrupole_coupling_size_MHz": 14.4, "highest_NQR_line_MHz": 4.32}, "N1": {"Vzz_1e21_V_per_m2": 2.69, "asymmetry": 0.24, "isotope": "14N", "quadrupole_coupling_size_MHz": 1.33, "highest_NQR_line_MHz": 1.08}, "N2": {"Vzz_1e21_V_per_m2": -1.4, "asymmetry": 0.77, "isotope": "14N", "quadrupole_coupling_size_MHz": 0.69, "highest_NQR_line_MHz": 0.651}}}, "structure": {"cell": {"a": 8.776, "b": 5.068, "c": 13.148, "beta": 102.88}, "sites": [["Nb", "8f", 0.043, 0.0827, 0.8811], ["V", "8f", 0.107, 0.4145, 0.0743], ["V", "8f", 0.2268, 0.4156, 0.4254], ["Zn", "4e", 0, 0.428, 0.25], ["Zn", "8f", 0.2445, 0.1608, 0.2496], ["N", "4c", 0.25, 0.25, 0], ["N", "8f", 0.0783, 0.2347, 0.4998]], "relaxed_in": "r²SCAN", "starting_structure": "a calculated one from the Open Quantum Materials Database"}, "ground_state": {"method": "r²SCAN", "program": "dft", "energy_above_hull_meV_per_atom": 49, "magnetic_order": "none"}, "notes_on_the_results": {"notes": ["By Löwdin's projections, Nb's d orbitals hold 4.36 electrons, and dxy + dx²−y² − (dxz + dyz)/2 − dz² is +0.06, with z along the axis of Vzz. These counts move charge from anions to cations, so they compare only between sites with like neighbours, and to about 0.03 electron. A positive imbalance makes Vzz more positive, but uneven p orbitals, which aren't counted, often outweigh it.", "At V1, V2, Zn1, Zn2, N1 and N2, a coarser mesh of k-points may change the gradient by up to a quarter, or by 0.04 × 10²¹ V/m² where it is small."]}, "run_times": {"this_property": ["r²SCAN single point with electric field gradients, 2 runs (24 atoms): 33 s (300 k-points) and 49 s (672 k-points) on 16 vCPUs (Intel Xeon).", "r²SCAN single point (24 atoms, 300 k-points): 38 s on 16 vCPUs (Intel Xeon).", "Together these used 32 vCPU-minutes."]}}